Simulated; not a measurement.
{"formula": "CeHg2F8", "space_group": "I-42m", "property": "effective masses", "method": {"name": "r²SCAN without spin–orbit coupling or phonons, as the bare bands' conductivity masses, averaged over each edge's carriers at 300 K", "program": "The DFT code and BoltzTraP2 26.3.1"}, "notes": ["A carrier's mass is the harmonic mean over directions.", "The distance to the next band is the least at one k-point, among the states within 0.1 eV of the edge.", "Spin–orbit coupling on its heavy atoms can change the masses markedly.", "Values are capped at 50 mₑ. A heavier mass is only rough, and the interpolation's noise can make it far too light.", "Coordinates of k are in the reciprocal axes of the conventional cell.", "The remaining notes are on the crystal's structure and ground state.", "The gap of a halide in r²SCAN is typically 25 to 35% too narrow, by our tests.", "With spin–orbit coupling a gap in r²SCAN is usually too narrow, so it needn't be nearer the real one than the gap without."], "caution": "Some of these results are doubtful; see the notes after them.", "structure": {"cell": {"a": 5.389, "c": 11.653}, "sites": [["Ce", "2a", 0, 0, 0], ["Hg", "4e", 0, 0, 0.3244], ["F", "8i", 0.1808, 0.1808, 0.1672], ["F", "8i", 0.2285, 0.2285, 0.4429]], "relaxed_in": "r²SCAN", "starting_structure": "a calculated one, made by putting other elements into a structure from the Materials Project or the Crystallography Open Database and relaxing it with the learned potential PET-OMat"}, "values": {"electron_mass_mₑ": "over 50", "electron_masses_by_direction_mₑ": {"in the ab plane": "over 50", "along c": "over 50"}, "electron_density_of_states_mass_mₑ": "over 50", "conduction_bottom_at": "zone-boundary point k = (0.5, 0.5, 0)", "distance_to_the_next_conduction_band_eV": 0.0, "hole_mass_mₑ": 4.0, "hole_masses_by_direction_mₑ": {"in the ab plane": 3.2, "along c": 8.2}, "hole_density_of_states_mass_mₑ": 11, "effective_density_of_valence_states_at_300_K_per_cm3": 9.3e+20, "valence_top_at": "near k = (0.33, 0, 1)", "distance_to_the_next_valence_band_eV": 0.06}, "ground_state": {"method": "r²SCAN", "program": "dft", "energy_above_hull_meV_per_atom": 29, "magnetic_order": "none"}, "notes_on_the_results": {"notes": ["Electrons, whose edge lies at the zone-boundary point k = (0.5, 0.5, 0): 150 mₑ in the ab plane and 520 along c, with a harmonic mean of 200. Their density-of-states mass, with all bands and valleys, is 58 mₑ. At the edge's own wavevector, the next band lies 0.01 eV higher. Among the states within 0.1 eV of the edge, that vertical distance falls to zero.", "The conduction band may be cerium's 4f, which r²SCAN misplaces."], "on_the_method": {"known_error": "We have no test on bands as narrow as its electrons' and holes', whose masses depend strongly on the functional, and whose real carriers often hop as small polarons."}}, "run_times": {"this_property": ["r²SCAN single point with band energies, 3 runs (11 atoms, 75 k-points): from 10 s (bands at 1 k-point) to 36 s (bands at 115 k-points) on 4 vCPUs (Intel Xeon), summing to 66 s.", "r²SCAN single point with band energies, 3 runs (11 atoms, 75 k-points): from 20 s (bands at 234 k-points) to 49 s (bands at 320 k-points) on 16 vCPUs, summing to 1.8 min.", "BoltzTraP2, band interpolation and Boltzmann transport (11 atoms, 9 bands, 355 irreducible k-points): 8 s on 4 vCPUs (AMD EPYC).", "Together these used 34 vCPU-minutes."]}}